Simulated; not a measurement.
{"formula": "Fe2Ni", "space_group": "C2/m", "property": "magnetocrystalline anisotropy and orbital moments", "method": {"name": "r²SCAN with spin–orbit coupling, in the projected form, by second variation, summed by tetrahedra, without the spins' canting", "program": "dft", "known_error": "On 20 ferromagnetic metals in our tests, given their measured structures and orders, it had the measured easy direction for 16 and the anisotropy constant within a factor of two for 10, but another order can reverse its sign. r²SCAN has no unique form for spins that can tilt. On 60 random magnets with small cells, in the DFT code but with smearing, older PAW data and coarser k-meshes, the spin–orbit part in its multicollinear form, which we trust less, differed from the projected form's by a median of 21%, and had the other sign for 6."}, "notes": ["These values belong to the calculated collinear order, which may well not be the real one, and another order would have others.", "The anisotropy field is 2K/M, the magnetic hardness is √(K/μ₀M²), and the bound on the energy product is for a coercivity as large as that field.", "The anisotropy is for 0 K, and includes the dipolar energy. We haven't tested the orbital moments against measurements.", "An element's sites are numbered as they come in the structure.", "The remaining notes are on the crystal's structure and ground state.", "r²SCAN puts the magnetic metals Cr, Fe and Co too low in energy beside many of their compounds, so one that has been made can seem unstable, most of all where that element is among its competing phases.", "r²SCAN can give a metal moments that are too large, or that the real one lacks, and can choose the wrong order."], "caution": "The crystal's structure or ground state is in some doubt; see the notes after the results.", "structure": {"cell": {"a": 8.916, "b": 2.885, "c": 5.646, "beta": 108.36}, "sites": [["Fe", "2a", 0, 0, 0], ["Fe", "2c", 0, 0, 0.5], ["Fe", "4i", 0.3322, 0, 0.169], ["Ni", "4i", 0.3378, 0, 0.6717]], "relaxed_in": "r²SCAN", "starting_structure": "a calculated one from the Alexandria database"}, "values": {"anisotropy_constant_MJ_per_m3": 1.0, "anisotropy_energy_meV_per_magnetic_atom": 0.072, "easy_axis": "[0.46 0 1]", "hard_axis": "b", "direction_is_clear_of_the_k_point_error": true, "anisotropy_field_T": 1.2, "magnetic_hardness_parameter": 0.52, "bound_on_the_energy_product_kJ_per_m3": 930, "spin_magnetisation_T": 2.16, "orbital_moments_μB": {"spins along [0.46 0 1]": {"Fe2": 0.045, "Fe1": 0.056, "Fe3": 0.044, "Ni": 0.071}, "spins along [1 0 −0.84]": {"Fe2": 0.055, "Fe1": 0.05, "Fe3": 0.05, "Ni": 0.057}}}, "ground_state": {"method": "r²SCAN", "program": "dft", "energy_above_hull_meV_per_atom": 47, "magnetic_order": "ferromagnetic"}, "notes_on_the_results": {"notes": ["Spin–orbit coupling is added to the collinear state by second variation. In r²SCAN the spin moments within atomic spheres are Fe2 2.96, Fe1 2.94, Fe3 2.85, Ni 0.90 μB. The magnetic atoms are taken to be those of Fe2, Fe1, Fe3 and Ni.", "The easiest direction is [0.46 0 1]. Spins along [1 0 −0.84] cost 0.072 meV per magnetic atom more, and along b, the hardest, 0.103. The barrier between the first two is K = 1.00 MJ/m³, to within about 0.04 from the k-points and how they are summed.", "In meV per magnetic atom, the energy along [1 0 −0.84] less that along [0.46 0 1] is made of +0.058 from spin–orbit coupling in second variation with smearing, +0.006 from removing the smearing and +0.008 from the dipolar fields between the atoms (without a sample's shape). Half the change in each element's spin–orbit energy is Fe −0.053, Ni +0.110. That splits what two elements cause together equally between them, and would add up to the first part if second order were exact.", "Orbital moments are means over a site's atoms, projected on orthogonalised (Löwdin) atomic orbitals, in second variation, and positive where parallel to the atom's spin.", "The dipolar part is summed over the spin density of the run without spin–orbit coupling. It leaves out each atom's field on itself, taking an atom to be all the points that lie nearest to it.", "In its projected form, r²SCAN sees the spin density only along the direction that is being tested, so a tilt of the spins away from that direction has no exchange field. Symmetry lets the spins cant when they lie along some of these directions. The projected form leaves out the energy of that canting, which can exceed the whole anisotropy, and reverse its sign.", "The finest k-mesh has 5,400 points. The directions' energies are summed on it by tetrahedra, which have no smearing but converge more slowly with the k-mesh. The density, the spin and orbital moments and the elements' shares have a Gaussian smearing of 0.1 eV. The PAW data and the cutoff, of 561 eV, are the defaults of the DFT code.", "The remaining notes are on the crystal's structure and ground state.", "The crystal's relaxation moved far from the starting structure.", "The crystal's relaxation began in space group Cm with 6 atoms in the primitive cell, and ended within 0.03 Å of the higher symmetry of space group C2/m.", "Another structure of this formula, one from Alexandria in space group Cmcm, lies 10 meV per atom below the crystal."]}, "run_times": {"this_property": ["r²SCAN single point (6 atoms, 675 k-points, spin-polarised): 30 s on 4 vCPUs (Intel Xeon).", "NumPy and SciPy, dipolar sum over the spin density: 2 s on 4 vCPUs (Intel Xeon).", "r²SCAN single point with force-theorem magnetic anisotropy, continued from the converged state (6 atoms, 675 k-points, 5,400-point k-mesh for the non-self-consistent bands, spin-polarised): 6.1 min on 4 vCPUs (Intel Xeon).", "Together these used 27 vCPU-minutes."]}}